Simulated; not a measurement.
{"property": "formation energy and charge levels of a defect in a 2D semiconductor or insulator", "host": "monolayer MoS₂ (2H)", "formula": "MoS2", "defect": "an adatom of Ir", "symbol": "Ir_ad", "series": ["Adatoms on monolayer MoS₂, with what is put in changing", "Monolayers with Ir as an adatom, with the host changing"], "method": "Plane-wave PAW DFT in our DFT code, on a free-standing monolayer that repeats only in its plane, with no symmetry and no vibrations. r²SCAN+rVV10 made 91 rough relaxations in a cell of 48 sites at one k-point, from different sites, remade bonds, random moves and net spins, and from the lowest neutral shapes among 120 relaxations in a learned potential. The search had no starts from the learned potential PET-MAD. In 3,051 other cases its starts gave a neutral form over 0.1 eV (4% of a typical gap) below the other first starts' in 1.0%, and such a form of another defect in 2.4%. That test covered only neutral states. r²SCAN+rVV10 relaxed the lowest few at each charge in the main cell of 108 sites at Γ, and HSE06, which has no dispersion here, relaxed the lowest few of those, and each charge's shape at the next. r²SCAN+rVV10 also tried HSE06's lowest. rev-vdW-DF2 relaxed only r²SCAN+rVV10's lowest, or failing that HSE06's. Each of these three functionals has its own lattice, which is held. Forces were brought under 0.025 eV/Å. The charges from −2 to +2 were tried. The screened hybrid is a single point on HSE06's structure. It is r²SCAN with a share of exact exchange that follows the sheet's calculated screening, from 6% at short range to 100% at long range. Spin–orbit coupling is only in the values that name it, which are single points with any moment along the normal. Each listed charge's lowest state in the main cell was tested by our DFT code's search for lower electronic states. A charged cell is corrected to a lone defect by our own form of the dielectric-slab correction (after Komsa and others, Phys. Rev. X 4, 031044), with r²SCAN+rVV10's static polarisabilities and the far atoms' potentials.", "lab_check_and_known_error": "This kind missed its lab check for levels, sites and ionisation energies, and passed it for the type of doping. The levels were measured by tunnelling in Mo and W dichalcogenides on substrates, while these sheets are free, and are themselves uncertain by 0.1 to 0.35 eV. With spin–orbit shifts added, HSE06's one-electron levels missed 21 measured depths by 0.30 eV on average (14% of the gap, against a mark of 10%), mostly by being shallower, and ordered 87% of clearly different pairs rightly. Its charge transition levels missed 12 by 0.29 eV (15%), the screened hybrid's by 0.27 (14%), and both ordered only 55% rightly. HSE06 had the measured type of doping in 24 of 26 cases, and the site, shape or spin in 10 of 14, some of them measured on thicker crystals, and two hosts' ionisation energies missed by 3% on average. Before doubtful measurements were set aside those were 25 of 29, 10 of 15 and, for three hosts, 6%. No formation energy was checked against a measurement. In r²SCAN+rVV10, and mostly in Mo and W dichalcogenides, a cell about twice as large moved formation energies and levels by 0.02 eV on average (under 1% of the mean energy or gap), though a shallow carrier's can move by 0.2. In that functional VASP repeated 49 formation energies to 0.02 eV on average (0.7% of their mean size), and 99 levels to under 0.01 eV (0.3% of the gap). In 59 cases from across this kind, a search with three times the starts found an HSE06 state that was over 0.1 eV lower (4% of a typical gap) at 10 of 195 charges, by up to 0.85 eV, though at none in a Mo or W dichalcogenide.", "definitions": "A defect counts as named while its guests stay near their sites and no other atom leaves its own by most of a bond. Other defects of the same atoms, such as swaps, weren't searched in full. Charge transition levels are thermodynamic, between the lowest shapes and spins found at each charge, and include the weakly screened energy of charging a sheet in vacuum. Of the band gaps, only the screened hybrid's and G₀W₀'s have that energy too, so a level just beyond another method's edge (a negative depth) can be inside a free sheet's gap. The screened hybrid's depths can be a few tenths of an eV too large, as its gap is mostly wider than G₀W₀'s and lacks spin–orbit coupling. A substrate or a dielectric would narrow the gap, and make donors and acceptors shallower. A carrier spreads over the cell if its mean weight on the outer half of the atoms is over 60% of that on all. A charge that is only such a carrier isn't counted, and a method that doesn't hold a charge has no value for its levels. A defect that is positive at mid-gap acts as a donor, and one that is negative as an acceptor, while a neutral one may still be a deep trap. There two charges are given where a level lies within 0.1 eV, and a neutral defect's spread carrier counts as given up. The screening length is 2π times the in-plane polarisability. One-electron levels are Kohn–Sham eigenvalues above that method's valence band, aligned by the far atoms with no charge correction. They're among the ten bands on either side of the last filled one, less those that spread over the cell. Without spin or spin–orbit coupling each holds two electrons. HSE06's solid reservoirs have r²SCAN+rVV10's cells, which are scaled to its own minimum unless they hold layers, chains or molecules. In a limit that is rich in one of the host's elements, the monolayer sets the other's, and no further compound is considered. A method in which the monolayer is unstable against its elements has no such limits. Heights count from the bent sheet, and nearest atoms are in Å from the defect's middle, with z along the normal. Moments are Hirshfeld's. A small v is a vacancy.", "notes": ["HSE06 suits metals poorly, so its formation energies that rest on metallic Ir are less sure, though the levels don't rest on that. In HSE06, r²SCAN+rVV10 and rev-vdW-DF2 that metal has a cohesion of about 6.4, 7.6 and 7.7 eV an atom.", "In HSE06 the level to the charge +2 lies well inside the valence band, and isn't listed.", "At the charge -2, r²SCAN+rVV10 didn't hold a further electron at the defect."], "host_values": {"lattice_constants_Å": {"HSE06": [3.15], "r²SCAN+rVV10": [3.172], "rev-vdW-DF2": [3.17]}, "bonds_in_HSE06_Å": {"Mo–S": [2.39]}, "band_gap_eV": {"HSE06": 2.22, "screened hybrid": 2.75, "r²SCAN+rVV10": 1.77, "rev-vdW-DF2": 1.73, "r²SCAN+rVV10 with spin–orbit coupling": 1.73, "G₀W₀ from r²SCAN, on HSE06's structure": 2.49}, "valence_band_from_the_vacuum_eV": {"HSE06": -6.38, "screened hybrid": -6.66, "r²SCAN+rVV10": -6.16, "rev-vdW-DF2": -6.16, "r²SCAN+rVV10 with spin–orbit coupling": -6.12}, "static_screening_length_in_r²SCAN+rVV10_Å": 42.2, "formation_energy_eV_per_formula_unit": {"HSE06": -2.92, "r²SCAN+rVV10": -2.78, "rev-vdW-DF2": -2.68}}, "formation_energy_when_neutral_eV": {"from fcc Ir": {"HSE06": 4.05, "r²SCAN+rVV10": 4.37, "rev-vdW-DF2": 4.25}}, "energy_released_as_the_free_neutral_atom_joins_the_sheet_eV": {"HSE06": 2.39, "r²SCAN+rVV10": 3.2, "rev-vdW-DF2": 3.46}, "charge_with_the_Fermi_level_at_mid_gap": {"HSE06": "0", "screened hybrid": "0", "r²SCAN+rVV10": "0", "rev-vdW-DF2": "0"}, "charges_stable_within_the_gap": {"HSE06": [1, 0, -1], "screened hybrid": [1, 0, -1]}, "charge_transition_levels": [{"transition": "(+1/0)", "from_the_vacuum_eV": {"HSE06": -5.84, "screened hybrid": -5.92, "r²SCAN+rVV10": -5.96, "rev-vdW-DF2": -6.1, "r²SCAN+rVV10 with spin–orbit coupling": -5.93}, "above_the_valence_band_eV": {"HSE06": 0.53, "screened hybrid": 0.74, "r²SCAN+rVV10": 0.2, "rev-vdW-DF2": 0.06, "r²SCAN+rVV10 with spin–orbit coupling": 0.19}, "below_the_conduction_band_eV": {"HSE06": 1.69, "screened hybrid": 2.01, "r²SCAN+rVV10": 1.57, "rev-vdW-DF2": 1.67, "r²SCAN+rVV10 with spin–orbit coupling": 1.53}}, {"transition": "(0/-1)", "from_the_vacuum_eV": {"HSE06": -4.81, "screened hybrid": -4.9, "r²SCAN+rVV10": -4.97, "rev-vdW-DF2": -5.1, "r²SCAN+rVV10 with spin–orbit coupling": -4.92}, "above_the_valence_band_eV": {"HSE06": 1.56, "screened hybrid": 1.76, "r²SCAN+rVV10": 1.19, "rev-vdW-DF2": 1.06, "r²SCAN+rVV10 with spin–orbit coupling": 1.2}, "below_the_conduction_band_eV": {"HSE06": 0.66, "screened hybrid": 1.0, "r²SCAN+rVV10": 0.57, "rev-vdW-DF2": 0.67, "r²SCAN+rVV10 with spin–orbit coupling": 0.53}}], "agreement_of_the_methods": "HSE06, r²SCAN+rVV10 and rev-vdW-DF2 agree on the sign of the formation energy from the elements, and span 0.32 eV, or 7% of the largest. HSE06, screened hybrid, r²SCAN+rVV10 and rev-vdW-DF2 agree on its charge at mid-gap. From the vacuum, the 4 functionals' (+1/0) levels span 0.26 eV, or 12% of HSE06's gap. From the vacuum, the 4 functionals' (0/-1) levels span 0.29 eV, or 13% of HSE06's gap.", "states": [{"charge": 1, "method": "HSE06", "net_spin_μB": 2, "structure": "One Ir lies 1.25 Å beyond the sheet's outer plane of atoms, in line with a site of Mo along the normal, with 3 S at 2.28 Å and 1 Mo at 2.78 Å.", "largest_moments_μB": ["Ir 1.31", "Mo 0.34"], "Bader_charges_e": ["Ir +0.36"], "one_electron_levels_in_the_gap_eV": {"HSE06": ["1.84: up, empty, 38% on Ir, 37% on Mo, 25% on S", "0.12: down, filled, 41% on Mo, 36% on S, 23% on Ir", "1.27 (×2): down, empty, 39% on Ir, 34% on Mo, 27% on S"], "r²SCAN+rVV10 with spin–orbit coupling": ["0.11: filled", "0.55: empty", "0.61: empty", "1.33: empty", "1.68: empty", "1.73: empty"]}, "charge_correction_eV": 0.86, "nearest_atoms": ["Ir 0.00 0.00 2.86", "S 0.00 1.94 1.67", "S 1.68 -0.97 1.67", "S -1.68 -0.97 1.67", "Mo 0.00 0.00 0.08"]}, {"charge": 0, "method": "HSE06", "net_spin_μB": 1, "structure": "One Ir lies 1.15 Å beyond the sheet's outer plane of atoms, in line with a site of Mo along the normal, with 3 S at 2.23 (×2) and 2.24 Å and 1 Mo at 2.68 Å.", "largest_moments_μB": ["Ir 0.64", "Mo 0.18"], "Bader_charges_e": ["Ir +0.16"], "one_electron_levels_in_the_gap_eV": {"HSE06": ["0.13: up, filled, 43% on Mo, 29% on S, 28% on Ir", "0.29: up, filled, 39% on Mo, 36% on S, 25% on Ir", "0.35: up, filled, 37% on Ir, 35% on Mo, 28% on S", "0.39: down, filled, 37% on Mo, 36% on S, 26% on Ir", "0.55: down, filled, 38% on Ir, 34% on Mo, 28% on S", "1.53: down, empty, 37% on Mo, 36% on Ir, 27% on S"], "r²SCAN+rVV10 with spin–orbit coupling": ["0.12: filled", "0.23: filled", "0.30: filled", "0.45: filled", "0.56: filled", "0.85: empty", "1.72: empty"]}, "nearest_atoms": ["Ir 0.00 0.00 2.76", "S -1.67 -0.97 1.68", "S 0.08 1.96 1.69", "S 1.74 -0.92 1.70", "Mo 0.03 0.01 0.08"]}, {"charge": -1, "method": "HSE06", "net_spin_μB": 0, "structure": "One Ir lies 1.10 Å beyond the sheet's outer plane of atoms, in line with a site of Mo along the normal, with 3 S at 2.20 Å and 1 Mo at 2.65 Å.", "Bader_charges_e": ["Ir +0.01"], "one_electron_levels_in_the_gap_eV": {"HSE06": ["0.11 (×2): filled, 55% on Mo, 30% on S, 15% on Ir", "0.64: filled, 37% on S, 36% on Mo, 27% on Ir", "0.83 (×2): filled, 37% on Ir, 35% on Mo, 28% on S"], "r²SCAN+rVV10 with spin–orbit coupling": ["0.16 (×2): filled", "0.53 (×2): filled", "0.82 (×4): filled"]}, "charge_correction_eV": 0.75, "nearest_atoms": ["Ir 0.00 0.00 2.70", "S 0.00 1.95 1.69", "S 1.69 -0.97 1.69", "S -1.69 -0.97 1.69", "Mo 0.00 0.00 0.05"]}], "lowest_neutral_shapes_of_the_search": [{"method": "r²SCAN+rVV10, roughly, in the small cell", "above_the_lowest_eV": 0.0, "net_spin_μB": 1, "structure": "One Ir lies 1.12 Å beyond the sheet's outer plane of atoms, in line with a site of Mo along the normal, with 3 S at 2.22 Å and 1 Mo at 2.68 Å."}, {"method": "r²SCAN+rVV10, roughly, in the small cell", "above_the_lowest_eV": 0.56, "net_spin_μB": 1, "structure": "One S lies 0.85 Å outwards and 0.73 Å sideways from a site of S, with 1 Ir at 2.10 Å and 1 Mo at 2.56 Å. From it, that site's other neighbours are 2 Mo at 3.41 Å. One Ir lies 0.53 Å outwards and 1.35 Å sideways from a site of S, with 3 S at 2.10 and 2.29 (×2) Å and 3 Mo at 2.70 (×2) and 3.09 Å."}, {"method": "r²SCAN+rVV10, roughly, in the small cell", "above_the_lowest_eV": 0.81, "net_spin_μB": 1, "structure": "One Ir lies 0.59 Å beyond the sheet's outer plane of atoms, in a hollow, with 3 S at 2.15 and 2.17 (×2) Å and 3 Mo at 2.77, 2.82 and 2.86 Å."}, {"method": "r²SCAN+rVV10, roughly, in the small cell", "above_the_lowest_eV": 1.21, "net_spin_μB": 3, "structure": "One Ir lies 1.65 Å beyond the sheet's outer plane of atoms, in a hollow, with 3 S at 2.40 Å."}], "run_times": ["r²SCAN+rVV10 single point in our DFT code (48 atoms): 16 s on 4 vCPUs (AMD EPYC).", "r²SCAN+rVV10 rough relaxations of the search, up to eight in turn, in our DFT code, 16 runs (49 atoms): 88 to 3,227 s each on 4 vCPUs (AMD EPYC 9755).", "relaxations with a learned potential, and not DFT (49 atoms): 4 s on one shared H100.", "r²SCAN+rVV10 single point in our DFT code, 6 runs (108 to 109 atoms): 28 to 187 s each on 16 vCPUs (AMD EPYC, AMD EPYC 9755, Intel Xeon Platinum 8488C).", "r²SCAN+rVV10 relaxation in our DFT code, 9 runs (109 atoms): 106 to 311 s each on 16 vCPUs (AMD EPYC 9755).", "HSE06 single point in our DFT code (108 atoms): 13 s on one H200.", "HSE06 relaxation in our DFT code, 4 runs (109 atoms): 12 to 20 s each on one H100.", "HSE06 search for a lower electronic state in our DFT code, 4 runs (109 atoms): 29 to 52 s each on one H100.", "r²SCAN+rVV10 search for a lower electronic state in our DFT code, 4 runs (109 atoms): 260 to 507 s each on 16 vCPUs (Intel Xeon 6975P-C).", "screened hybrid single point in our DFT code (108 atoms): 24 s on one H200.", "screened hybrid single point with a search for a lower electronic state in our DFT code, 4 runs (109 atoms): 55 to 118 s each on one H100.", "rev-vdW-DF2 single point in our DFT code (108 atoms): 21 s on 16 vCPUs (AMD EPYC).", "rev-vdW-DF2 relaxation with a search for a lower electronic state in our DFT code, 4 runs (109 atoms): 102 to 289 s each on 16 vCPUs (AMD EPYC 9755, AMD EPYC 9845).", "r²SCAN+rVV10 spin–orbit single point in our DFT code (108 atoms): 11 s on one H200.", "r²SCAN+rVV10 spin–orbit single point with a search for a lower electronic state in our DFT code, 4 runs (109 atoms): 20 to 55 s each on one H100."]}